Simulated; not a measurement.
{"formula": "CaAg2Au4Al", "space_group": "R-3m", "property": "optical response and colour of a metal", "method": {"name": "r²SCAN", "program": "dft", "known_error": "In our tests on 21 metals, its reflectance near 633 nm missed the measured one by 4 percentage points in the median, but by 19 to 28 in copper, TiN and AuAl₂, and in an earlier test by 38 in VN."}, "notes": ["The spectrum is that of independent particles, without local fields or spin–orbit coupling. The free electrons' damping isn't calculated, but taken as 0.1 eV. The transitions between bands are smeared by 0.1 eV, and their lifetimes, which would smooth peaks and dips, are left out.", "A reflectance is a flat surface's at normal incidence, and the colour is that of its mirror reflection in daylight. They and ε are means over polarisations. The film is free-standing and has that mean ε, and the sunlight is AM1.5G. The sphere is far smaller than the wavelength, and a value for a range is a mean over photon energy.", "r²SCAN puts the filled d bands of Ag and Au too high, so any transitions from them begin too low, in a true metal by some tenths of an eV.", "The lowest plasmon is taken as the first energy at which ε₁ rises through zero with an ε₂ under 2, or under 5 if that zero is sharp. The strongest peak of energy loss can lie far higher. Over 8 eV ε₁ often grazes zero, so the plasmon can be many eV wide, and another zero could have counted. Its energy hasn't been tested against measurement."], "values": {"unscreened_plasma_energy_of_free_electrons_eV": 6.0, "least_unscreened_plasma_energy_over_polarisations_eV": 4.72, "polarisation_of_plasmon_and_onset": "across c", "lowest_plasmon_eV": 11.29, "interband_onset_eV": null, "reflectance_percent": {"450 nm": 69, "550 nm": 76, "633 nm": 76, "650 nm": 76}, "permittivity_at_633_nm": {"ε1": -20, "ε2": 18}, "interband_ε2": {"0.5 eV": 70, "0.75 eV": 77, "1 eV": 47, "1.25 eV": 33, "1.5 eV": 25, "2 eV": 16, "3 eV": 6.1, "5 eV": 4.2}, "plasmonic_quality_−ε1/ε2_at_633_nm": 1.1, "colour_CIELAB": {"L*": 90, "a*": -2, "b*": 5, "C*": 5}, "sunlight_absorbed_by_an_opaque_piece_percent": 24, "daylight_through_a_10_nm_film_percent": 27, "width_of_hyperbolic_range_eV": 0.0, "absorption_of_a_small_sphere_in_water_um2_per_um3": {"400 to 700 nm": 18, "700 to 1350 nm": 3.1}, "mean_interband_ε2_from_800_to_2500_nm": 50}, "structure": {"cell": {"a": 4.722, "c": 22.878}, "sites": [["Ca", "3a", 0, 0, 0], ["Ag", "6c", 0, 0, 0.2582], ["Au", "6c", 0, 0, 0.1354], ["Au", "6c", 0, 0, 0.389], ["Al", "3b", 0, 0, 0.5]], "relaxed_in": "r²SCAN", "starting_structure": "a calculated one from the Alexandria database"}, "ground_state": {"method": "r²SCAN", "program": "dft", "energy_above_hull_meV_per_atom": 100, "magnetic_order": "none"}, "notes_on_the_results": {"notes": ["The free electrons' plasma energy is 6.00 eV (6.5 across c and 4.7 along c). The plasmon is given for light polarised across c, where the crystal conducts best. That polarisation's ε₁ first rises through zero at 4.57 eV, but with an ε₂ of 3.8 that is too damped to count as a plasmon. With such a loss a zero counts only if its width is under a fifth of its energy, and this one's width is 2.88 eV. The lowest zero that is sharp, or has little loss, is the plasmon at 11.29 eV.", "Up to 8 eV, the mean ε₂ of the transitions between bands has a local peak of 4.7 at 5.3 eV. For light polarised across c, the ε₂ of the transitions between bands is already over 1 at 0.3 eV, the lowest energy that is looked at, so no onset is given. A clear window, in which it stays under 1 just above the plasmon, is looked for only where the plasmon lies under 5 eV.", "At 633 nm, depending on the polarisation, it reflects 77% across c and 74% along c, a contrast of 3 points.", "Between 0.5 and 5 eV, a small sphere of it in water absorbs with its most prominent peak at 3.67 eV, where its cross-section for each volume is 110 μm² per μm³ and ε is −3.2 + 3.3i for the polarisation that absorbs most. The sphere's plasmon needs ε₁ near −3.5 and a small ε₂.", "From 5.33 eV to 6.21 eV, ε₁ is negative for one polarisation and positive for another, and that is the widest of several such stretches. But to count as hyperbolic it has to be larger in size than ε₂ in both, and no such range is 0.05 eV wide. Within that stretch it comes nearest at 6.04 eV, where ε is −0.22 + 4.3i across c and 0.22 + 4.5i along c."]}, "run_times": {"this_property": ["r²SCAN single point with independent-particle optics (8 atoms, 500 k-points, 114 bands, k·p interpolation between the k-points): 1.9 min on 4 vCPUs (Intel Xeon)."]}}